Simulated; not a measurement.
{"formula": "Ag3Cu3P2S8", "space_group": "P1", "property": "point defect", "of": {"defect": "As on S's site", "site": ["S", "1a", 0.859, 0.8161, 0.278]}, "method": {"name": "r²SCAN supercell at one k-point, searched from several starting structures in PBEsol, corrected for its size, and set against HSE06's band edges", "program": "VASP 6.6.1, with our DFT code for the band edges and the permittivity, and pydefect 0.10.1 for the correction", "known_error": "Twenty-four acceptors' levels were 0.26 eV from measured ones on average, and mostly too deep; formation energies were 0.5 eV off for Schottky and Frenkel pairs, nearly all in halides, and a like calculation of neutral oxygen vacancies was 0.8 eV off."}, "notes": ["Only the nearest neighbours are listed, so longer bonds may be left out.", "The remaining notes are on the crystal's structure and ground state.", "r²SCAN puts Cu's and Ag's filled d levels too high, so such a compound's gap is typically 0.6 to 1.1 eV too narrow, and can close."], "caution": "Some of these results are doubtful; see the notes after them.", "structure": {"cell": {"a": 6.261, "b": 6.365, "c": 7.705, "alpha": 89.59, "beta": 89.63, "gamma": 89.48}, "sites": [["Ag", "1a", 0, 0, 0], ["Ag", "1a", 0.0079, 0.474, 0.7398], ["Ag", "1a", 0.4834, 0.2983, 0.4914], ["Cu", "1a", 0.0023, 0.4863, 0.2464], ["Cu", "1a", 0.4877, 0.8577, 0.7512], ["Cu", "1a", 0.494, 0.8416, 0.2468], ["P", "1a", 0.4944, 0.3482, 0.0019], ["P", "1a", 0.9805, 0.974, 0.4919], ["S", "1a", 0.313, 0.9351, 0.4967], ["S", "1a", 0.3624, 0.5026, 0.2161], ["S", "1a", 0.4001, 0.0326, 1.0012], ["S", "1a", 0.4005, 0.5022, 0.7772], ["S", "1a", 0.821, 0.363, 0.0141], ["S", "1a", 0.8521, 0.8471, 0.7159], ["S", "1a", 0.859, 0.8161, 0.278], ["S", "1a", 0.8894, 0.2846, 0.4752]], "relaxed_in": "r²SCAN", "starting_structure": "a calculated one from the Materials Project"}, "values": {"host_band_gap_eV": 2.33, "stable_charges": [0, -1], "further_charges_may_be_stable": true, "transition_levels": [{"charges": "0/-1", "above_valence_band_eV": 1.07, "below_conduction_band_eV": 1.26}], "formation_energy_with_fermi_level_at_valence_band_top_eV": {"0": 0.98, "-1": 2.05}, "formation_energy_with_fermi_level_in_mid_gap_eV": 0.89, "growth_for_these_energies": {"favours_the_defect": "most", "chemical_potentials_from_elements_at_0_K_eV": {"As": 0.0, "S": -0.5}, "in_equilibrium_with": ["the phases into which the crystal would decompose, in its place", "elemental Ag", "elemental As", "solid Ag₃PS₄ from the Materials Project", "solid AgCu₂PS₄ from the Materials Project", "solid Cu₂P₇ from the Materials Project"]}, "unpaired_electrons": {"0": 1, "-1": 0}, "capture_of_a_carrier": {"charge_before": 0, "captures": "electron", "zero_phonon_line_eV": 1.26, "relaxation_energy_eV": 0.13, "mean_phonon_energy_meV": 37, "huang_rhys_factor": 3.6, "classical_barrier_to_nonradiative_capture_eV": 2.45, "emission_peak_if_radiative_eV": 1.13, "emission_width_at_300_K_eV": 0.21}}, "ground_state": {"method": "r²SCAN", "program": "our DFT code", "energy_above_hull_meV_per_atom": 6, "magnetic_order": "none"}, "notes_on_the_results": {"notes": ["Charges from +3 to −1 were calculated, in a supercell of 64 atoms whose images lie 11.8 Å apart. There, at one mean-value k-point, away from Γ, VASP relaxed 16 defect structures with PBEsol, and then, with r²SCAN, the best at each charge that the defect held. A relaxation stops, often at its first step in the second functional, once it is predicted to gain under 4 meV more in the first or 8 meV in the second, and that gain is counted. One that runs out of steps may have up to 50 meV left. The size correction (after Kumagai and Oba) uses a static permittivity of 9.3 to 9.9 by axis. Of three sites it is on the one that is lowest at a charge of −1, by 0.03 and 0.03 eV in PBEsol. Its other charges were started only there, and on another site its levels may differ. Of the eight sites that S has, only three were calculated.", "Aligned by the mean electrostatic potential, HSE06's valence-band top lies 0.65 eV below r²SCAN's, and its conduction-band bottom 0.22 eV above r²SCAN's, whose gap is 1.47 eV with the supercell's settings. Unless it is said below, a deep level stays put while those edges move, so its depth changes by that edge's shift.", "It isn't clear whether one of its orbitals shifts with a band edge from r²SCAN to HSE06, which leaves its donor level (between 1.84 and 2.33 eV below the conduction-band bottom) unsettled.", "At a charge of −1, it has 1 P at 2.22 Å, 2 Cu at 2.33 Å and 1 Ag at 2.52 Å, where S had 1 P at 2.09 Å, 2 Cu at 2.30 Å and 1 Ag at 2.59 Å. At a charge of 0, with one unpaired electron and 51% of the atoms' spin on one As and two Cu, it has 1 P at 2.25 Å, 2 Cu at 2.32 to 2.35 Å and 1 Ag at 2.59 Å, where S had 1 P at 2.09 Å, 2 Cu at 2.30 Å and 1 Ag at 2.59 Å.", "These energies put the crystal 6 meV per atom above its competing phases of other formulas, which is within the functional's error, so it is taken as level with them, which narrows the chemical potentials' range or fixes them.", "At a charge of 0 the defect can capture an electron from the conduction-band bottom, which frees 1.26 eV. The atoms then move, by 1.9 amu^½ Å in mass-weighted distance, and give 0.13 eV to phonons, so the emission peaks at 1.13 eV. Of that relaxation, 0.05 eV is the correction for the cell's size, mostly for the ions' polarisation beyond it. The motion and its forces are only those within the cell. By the forces that set off that motion, the phonons' mean energy is 37 meV, and so the Huang–Rhys factor is 3.6. That makes the band 0.16 eV wide at half its height in the cold, and 0.21 eV at 300 K. The two states' parabolas cross 2.4 eV up, which is the classical barrier to capture without light. Any error in HSE06's gap passes into these energies. Stiff modes rule the phonons' mean energy, so the Huang–Rhys factor is a lower bound. In our tests in GaN, this method's emission peaks were 0.15 to 0.9 eV too low.", "These numbers aren't settled, and are only for information. With the Fermi level at the valence-band top, the formation energy came out at 1.80 eV at a charge of +1.", "With the Fermi level at the valence-band top, the formation energy is 3.06 eV at a charge of +3. By these runs that charge is never stable, and in a larger cell the defect may not keep it.", "With the Fermi level less than 0.28 eV below the conduction-band bottom its energy is below zero, so it would form until it had pushed the Fermi level back."]}, "run_times": {"this_property": ["Our DFT code, r²SCAN single point (16 atoms, 36 k-points): 21 s on 4 vCPUs (AMD EPYC).", "Our DFT code, HSE06 single point with band energies (16 atoms, 54 k-points, bands at 4 k-points): 3.0 min on 32 vCPUs (AMD EPYC).", "Our DFT code, r²SCAN single point with band energies (16 atoms, 64 k-points, bands at 4 k-points): 13 s on 16 vCPUs (AMD EPYC).", "Our DFT code, r²SCAN DFPT Γ-point phonons, permittivity and Born charges with their ground state (16 atoms, 54 k-points, further k-points of its own for the field's response): 3.4 min on 16 vCPUs (AMD EPYC).", "pydefect, finite-size charge corrections, 21 runs: 2 to 4 s each on 4 vCPUs (Intel Xeon), summing to 47 s.", "Its runs, timed or not, include those on the perfect crystal, and any on an element, but not those behind its hull of competing phases."]}}